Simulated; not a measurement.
{"formula": "CaGaBi2", "space_group": "P4/nmm", "property": "relaxed structure and formation energy", "method": {"name": "r²SCAN+rVV10", "program": "dft"}, "notes": ["The values with spin–orbit coupling rest on a further run, with no atom moved. All the others leave it out. In our tests on four compounds of Pb, formation energies lay 0.12 eV per atom below measured enthalpies on average without the coupling, and 0.03 below with it.", "The hull is built from a list of measured and predicted phases of these elements, in the same method. Most of those were relaxed by a learned potential and then loosely by DFT, which in a few left the potential's cell as it was.", "Without spin–orbit coupling, which lowers free atoms of Tl, Pb, Bi and Po, the cohesive energy is too high.", "The states at the Fermi level are averaged over about 0.1 eV.", "A label such as Bi1 counts that element's sites, in the structure's order.", "The formation energy is relative to fcc Ca, α-Ga and rhombohedral Bi.", "Our list of phases has no other structure of this formula, so none was compared."], "values": {"formation_energy_eV_per_atom": -0.391, "energy_above_hull_meV_per_atom": 106, "cohesive_energy_eV_per_atom": 2.98, "band_gap_eV": 0.0, "states_at_fermi_level_per_eV_per_atom": 0.34, "unenhanced_sommerfeld_coefficient_mJ_per_K2_per_mol_of_atoms": 0.8, "density_g_per_cm3": 7.89, "volume_Å3_per_atom": 27.77, "magnetic_order": "none", "formation_energy_with_spin_orbit_eV_per_atom": -0.368, "band_gap_with_spin_orbit_eV": 0.0, "states_at_fermi_level_with_spin_orbit_per_eV_per_atom": 0.4, "dimensions_of_bonding": 3, "is_polar": false, "nearest_neighbours_Å": {"Ga–Bi": 2.94, "Bi–Bi": 3.36, "Ca–Bi": 3.38}, "neighbours": {"Ca": "8 Bi (4 at 3.38 and 4 at 3.45 Å) and 4 Ga at 3.46 Å [cuboctahedron]", "Ga": "4 Bi at 2.94 Å, 4 Ga at 3.36 Å and 4 Ca at 3.46 Å", "Bi1": "4 Bi at 3.36 Å and 4 Ca at 3.38 Å", "Bi2": "4 Ga at 2.94 Å and 4 Ca at 3.45 Å"}, "lowest_mixture_of_other_formulas": [{"formula": "Ca5Ga2Bi6", "space_group": "Pbam", "share_of_atoms": 0.542, "formation_energy_eV_per_atom": -0.751, "structure_is_by_analogy": true}, {"formula": "Bi", "share_of_atoms": 0.25}, {"formula": "CaGa4", "space_group": "I4/mmm", "share_of_atoms": 0.208, "formation_energy_eV_per_atom": -0.43, "structure_is_from": "the Materials Project"}], "energy_above_that_mixture_meV_per_atom": 106}, "structure": {"origin_choice": 2, "cell": {"a": 4.753, "c": 9.834}, "sites": [["Ca", "2c", 0.25, 0.25, 0.2555], ["Ga", "2a", 0.75, 0.25, 0], ["Bi", "2b", 0.75, 0.25, 0.5], ["Bi", "2c", 0.25, 0.25, 0.8239]], "relaxed_in": "r²SCAN+rVV10", "before_relaxation": {"source": "a calculated one from the Alexandria database", "space_group": "P4/nmm", "origin_choice": 2, "cell": {"a": 4.812, "c": 9.818}, "sites": [["Ca", "2c", 0.25, 0.25, 0.2453], ["Ga", "2a", 0.75, 0.25, 0], ["Bi", "2b", 0.75, 0.25, 0.5], ["Bi", "2c", 0.25, 0.25, 0.8035]]}}, "notes_on_the_results": {"notes": ["DFT reaches this structure both by itself and after a learned potential has taken the relaxation's first steps. No distortion of lower symmetry was looked for, except any that an order of spins or orbitals brings, so the crystal may be unstable against one.", "No lower state came from starting with parallel or opposed spins."], "on_the_method": {"known_error": "On compounds with a large volume per atom in our tests, it missed measured formation enthalpies by 0.06 eV per atom and volumes by 1.7% on average. Its competing phases and elements may have used any of our builds. Put on one zero, their energies agreed within 0.13 meV per atom in nine of ten, but about one magnetic run in fifty ended in another state."}}, "run_times": {"relaxation_and_ground_state": ["The learned potential PET-MAD, first guess at the structure, which DFT may not use (8 atoms): 12 s on 4 vCPUs (AMD EPYC).", "r²SCAN+rVV10 single point, 7 runs (8 atoms): from 4 s (144 k-points, light settings) to 23 s (384 k-points) on 4 vCPUs, summing to 72 s.", "r²SCAN+rVV10 single point, 3 runs (16 atoms, 72 k-points, spin-polarised, light settings): 6 to 18 s each on 16 vCPUs, summing to 35 s.", "r²SCAN+rVV10 relaxation (8 atoms, 192 k-points, 6 steps): 17 s on 16 vCPUs (Intel Xeon).", "r²SCAN+rVV10 relaxation (8 atoms, 64 k-points, 6 steps): 8 s on 4 vCPUs (AMD EPYC).", "r²SCAN+rVV10 single point with band energies (8 atoms, 192 k-points, bands at 121 k-points): 15 s on 16 vCPUs (Intel Xeon).", "r²SCAN+rVV10 single point with density of states (8 atoms, 72 k-points, 576-point k-mesh for the density of states): 27 s on 4 vCPUs (Intel Xeon).", "r²SCAN+rVV10+SOC single point with density of states (8 atoms, 72 k-points, 576-point k-mesh for the density of states): 19 s on 16 vCPUs (Intel Xeon).", "Together these used 31 vCPU-minutes."]}}